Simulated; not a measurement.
{"material": "amorphous Si₇₆Al₂₄ oxynitride with 72% N", "family": "silicate glasses and oxynitrides", "design": {"base": "Si", "second": "Al", "second_percent": 24, "third": null, "third_percent": 0, "fourth": null, "fourth_percent": 0, "nitrogen": 72}, "nominal_atomic_percent": {"Al": 10.07, "N": 41.78, "O": 16.25, "Si": 31.9}, "method": "The learned potential PET-MAD-S 1.6 cooled 6 melts of about 100 atoms (starting temperature 3900 to 4100 K) at 85 to 91 K/ps, with its pressure corrected to DFT's, to 45% of their starting temperature, and then to 300 K in a few ps. r²SCAN+rVV10 then relaxed each glass's atoms and volume at 0 K. Springs kept the hot anions from pairing. So fast a quench leaves more disorder than a real glass has, and the composition may really crystallise or unmix. VASP then calculated the cells in r²SCAN+rVV10 at one k-point, without spin. A cell counts as relaxed if no force is over 0.15 eV/Å. A learned potential proposes how the ions follow a strain or a field, and directions in which it slides are pinned. That can leave one cell's modulus a fifth too high. The moduli are Voigt's averages, an upper bound. Neighbours are counted within 1.32 times the cation's usual distance to its three nearest anions, and their means are over the cations. The mean bond length averages each kind of bond's median. The formation energy is from the elements' crystals and molecules, whose runs had their own cutoff and k-meshes, with no correction. The electrons' responses are plain r²SCAN's. The spectrum is VASP's, of independent electrons on a 2×2×2 mesh, with the empty bands raised by HSE06's shift. Tauc's line is fitted where α is 30,000 to 200,000 per cm, and no gap is given where it ends well below the cells' lowest transitions. The index is at 633 nm, from ε∞ in a finite field, with that spectrum's dispersion.", "check_against_measurements": {"summary": "Against measurements on dense films and bulk glasses of oxides and oxynitrides, this method's mean error, and its root-mean-square error in a change, were: density 1% low and 5% (45 cases); Young's modulus 18% low and 21% (29 cases); index 1% high and 3% (34 cases); dielectric constant κ 3% low and 37% (76 cases); Tauc gap 13% low and 23% (31 cases, and 1 with no value). Over amorphous materials of all sorts, they were 1% high and 2% for 50 bond lengths, and 1% high and 13% for 53 coordination numbers. No formation energy or thermal conductivity was compared.", "properties": {"density": {"bar": "met", "least_change_taken_as_resolved": "12%"}, "Young's modulus": {"bar": "missed, with an error in a change of 21% (23% among films), against a bar of 11% and 64% for predicting no change", "least_change_taken_as_resolved": "26%"}, "refractive index": {"bar": "missed, with an error in a change of 4.1% among films, against a bar of 3.5% and 19% for predicting no change", "least_change_taken_as_resolved": "7%"}, "dielectric constant κ": {"bar": "missed, with an error in a change of 37% (45% among films), against a bar of 15% and 90% for predicting no change", "least_change_taken_as_resolved": "45%"}, "Tauc gap": {"bar": "missed, with an error in a change of 23%, against a bar of 9% and 39% for predicting no change", "least_change_taken_as_resolved": "26%"}, "mean bond length": {"bar": "missed, with an error in a change of 2.7% among films, against a bar of 2% and 22% for predicting no change", "least_change_taken_as_resolved": "4%"}, "mean coordination number": {"bar": "missed, with an error in a change of 13% (15% among films), against a bar of 10% and 69% for predicting no change", "least_change_taken_as_resolved": "17%"}}}, "density_g_per_cm3": {"mean": 2.958, "standard_error": 0.009, "cells": 6}, "youngs_modulus_gpa": {"mean": 199.264, "standard_error": 10.11, "cells": 6}, "refractive_index": {"mean": 1.909, "standard_error": 0.006, "cells": 3}, "static_dielectric_constant": {"mean": 8.414, "standard_error": 0.402, "cells": 3}, "tauc_gap_ev": {"mean": 4.852, "standard_error": 0.175, "cells": 3}, "mean_coordination": {"mean": 4.036, "standard_error": 0.013, "cells": 6}, "mean_bond_length_angstrom": {"mean": 1.752, "standard_error": 0.003, "cells": 6}, "formation_energy_ev_per_atom": {"mean": -1.594, "standard_error": 0.016, "cells": 6}, "reuss_lower_bound_on_youngs_modulus_gpa": 183.327, "neighbours": {"Al": {"N": {"number": 2.917, "median_distance_angstrom": 1.892}, "O": {"number": 1.233, "median_distance_angstrom": 1.815}}, "N": {"Al": {"number": 0.7, "median_distance_angstrom": 1.892}, "Si": {"number": 2.436, "median_distance_angstrom": 1.732}}, "O": {"Al": {"number": 0.763, "median_distance_angstrom": 1.815}, "Si": {"number": 1.598, "median_distance_angstrom": 1.642}}, "Si": {"N": {"number": 3.188, "median_distance_angstrom": 1.732}, "O": {"number": 0.812, "median_distance_angstrom": 1.642}}}, "spectrum": {"note": "Near and below the gap it includes the defect states that so fast a quench leaves.", "photon_energy_ev": [3.9, 4.4, 4.9, 5.4, 5.9, 6.4, 6.9, 7.4, 7.9], "epsilon_2": [0.024, 0.021, 0.073, 0.175, 0.398, 0.731, 1.232, 1.837, 2.43]}, "notes_on_the_results": {"remarks": ["Cell 1 gave no response to a field. Its gap in r²SCAN is under 0.25 eV, which is too narrow for a finite field.", "HSE06's highest filled and lowest empty levels at Γ, which may be a defect's, lie 0.23, 4.40, 3.91, 5.06 eV apart in the cells. It puts the six levels on each side of the gap 0.89 eV further apart, on average, than r²SCAN does.", "Tauc's line is fitted to the cells' mean r²SCAN spectrum of independent electrons, raised by that much, where α is 30,000 to 200,000 cm⁻¹. α first reaches 10,000 cm⁻¹ at 5.00 eV and 100,000 cm⁻¹ at 6.40 eV, in the mean spectrum without one cell whose r²SCAN gap is under 1 eV and under half of the widest cell's.", "The cells' own indices are 1.917, 1.912, 1.898, and those cells' mean density is 2.950 g/cm³."]}, "run_times": ["melt and quench on the learned potential PET-MAD-S 1.6 (with VASP's single points, to correct its pressure), 6 runs (98 to 100 atoms): 5,933 to 7,920 s each on 4 vCPUs (AMD EPYC).", "r²SCAN+rVV10 relaxation in VASP, 6 runs (98 to 100 atoms): 166 to 1,343 s each on 16 vCPUs (AMD EPYC).", "r²SCAN response to a field in VASP, with no result: 355 s on 16 vCPUs (AMD EPYC).", "r²SCAN+rVV10 elastic constants in VASP, 6 runs (98 to 100 atoms): 457 to 1,428 s each on 16 vCPUs (AMD EPYC, Intel Xeon).", "HSE06 levels in VASP, 4 runs (98 to 100 atoms): 102 to 1,617 s each on 16 vCPUs (AMD EPYC, Intel Xeon).", "r²SCAN optical spectrum in VASP, 4 runs (98 to 100 atoms): 340 to 830 s each on 16 vCPUs (AMD EPYC, Intel Xeon).", "r²SCAN response to a field in VASP, 3 runs (98 to 100 atoms): 431 to 857 s each on 16 vCPUs (AMD EPYC, Intel Xeon).", "r²SCAN+rVV10 force constants in VASP, 3 runs (98 to 100 atoms): 403 to 934 s each on 16 vCPUs (AMD EPYC)."]}